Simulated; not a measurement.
{"formula": "V3Rh3Ir2", "space_group": "Immm", "property": "plasma frequency and Fermi velocity", "method": {"name": "r²SCAN", "program": "The DFT code and BoltzTraP2 26.3.1", "known_error": "In our tests on 28 metals, its plasma frequencies missed the measured ones by 13% in the median and were mostly too high, most of all in the magnets Fe and FeSn, at 1.7 and 2.6 times the measured."}, "notes": ["BoltzTraP2 interpolated the bands from 2236 irreducible k-points. The sums over the Fermi surface are at 300 K, without spin–orbit coupling. The plasma frequency is Drude's, unscreened. All electrons are taken to have one mean free path λ, which isn't calculated. Correlations that make electrons heavier are left out.", "These are the figures of the magnetic order that is given, and can change much with that order.", "The remaining notes are on the crystal's structure and ground state.", "r²SCAN can give a metal moments that are too large, or that the real one lacks, and can choose the wrong order."], "caution": "The crystal's structure or ground state is in some doubt; see the notes after the results.", "structure": {"cell": {"a": 3.68, "b": 3.893, "c": 15.357}, "sites": [["V", "2a", 0, 0, 0], ["V", "4j", 0.5, 0, 0.3669], ["Rh", "2c", 0.5, 0.5, 0], ["Rh", "4j", 0.5, 0, 0.1212], ["Ir", "4i", 0, 0, 0.2541]], "relaxed_in": "r²SCAN", "starting_structure": "a calculated one from the Alexandria database"}, "values": {"plasma_frequency_eV": 4.64, "rms_fermi_velocity_1e5_m_per_s": 3.77, "resistivity_times_mean_free_path_1e-16_ohm_m2": 9.79, "lowest_plasma_frequency_eV": 3.29, "highest_plasma_frequency_eV": 5.22, "resistivity_times_mean_free_path_along_best_axis_1e-16_ohm_m2": 7.87, "resistivity_times_mean_free_path_along_worst_axis_1e-16_ohm_m2": 17.8, "spin_polarisation_of_current_percent": 3}, "ground_state": {"method": "r²SCAN", "program": "dft", "energy_above_hull_meV_per_atom": 87, "magnetic_order": "ferromagnetic", "kind_of_order_is_decided_in_this_method": false}, "notes_on_the_results": {"notes": ["The plasma frequency is 5.22 eV along b, 5.15 along a and 3.29 along c, with a root mean square of 4.64.", "The resistivity times λ is 7.87 × 10⁻¹⁶ Ω m² along a, 8.12 along b and 17.8 along c, with a harmonic mean of 9.79.", "The mean plasma frequency is 3.33 eV for the majority spin and 3.23 eV for the minority spin, which add in squares. In these sums the two spins have 0.45 and 0.35 states per eV and atom, with root-mean-square velocities of 3.62 and 3.94 × 10⁵ m/s. With one relaxation time, the current's spin polarisation is 3%, in favour of the majority spin.", "The remaining notes are on the crystal's structure and ground state.", "The magnetic order is undecided, since the lowest states are too close to rank with confidence."]}, "run_times": {"this_property": ["r²SCAN single point with band energies, 11 runs (8 atoms, 1,024 k-points, spin-polarised): from 16 s to 69 s (both of those: bands at 320 k-points) on 16 vCPUs, summing to 5.3 min.", "BoltzTraP2, band interpolation and Boltzmann transport, 4 runs (8 atoms, 21 bands): from 13 s (128 irreducible k-points) to 68 s (2,236 irreducible k-points) on 4 vCPUs (AMD EPYC), summing to 2.0 min.", "Together these used 93 vCPU-minutes."]}}